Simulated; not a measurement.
{"formula": "BaSrHfSnO6", "space_group": "F-43m", "property": "Seebeck coefficient against doping and temperature", "of": {"carriers": "electrons"}, "method": {"name": "Boltzmann equation at a constant relaxation time, on r²SCAN's bands with spin–orbit coupling", "program": "The DFT code and BoltzTraP2 26.3.1", "known_error": "In our only tests with gaps over 1 eV in r²SCAN, on three oxides and TiCoSb, whose gaps reach 2.2 eV, it fell short of all 14 measured coefficients, typically by a third."}, "notes": ["BoltzTraP2 interpolated the bands from 69 k-points that symmetry leaves distinct, and misses further points near the edges by about 1 meV.", "Each mass is that of one parabolic band with as many electrons and the same conductivity or Seebeck coefficient.", "While one sign of carrier conducts, the coefficient depends on how the relaxation time changes with energy, and not on its length. The second set of values has scattering in proportion to the density of states, which in doped crystals missed measurements by more, nearly always falling short, and sometimes had the wrong sign.", "Doping only moves the Fermi level in the static crystal's bands, which is crude at 10²¹ per cm³. Phonon drag and polarons are left out, and whether the crystal can be so doped or so heated isn't calculated.", "The remaining notes are on the crystal's structure and ground state.", "The gap in r²SCAN is typically 20 to 30% too narrow, by our tests."], "caution": "Some of these results are doubtful; see the notes after them.", "structure": {"cell": {"a": 8.242}, "sites": [["Ba", "4a", 0, 0, 0], ["Sr", "4b", 0.5, 0.5, 0.5], ["Hf", "4c", 0.25, 0.25, 0.25], ["Sn", "4d", 0.75, 0.75, 0.75], ["O", "24g", -0.0008, 0.25, 0.25]], "relaxed_in": "r²SCAN", "starting_structure": "a calculated one from the Materials Project"}, "values": {"net_doping_per_cm3": [1e+18, 1e+19, 1e+20, 1e+21], "seebeck_coefficient_microvolt_per_K": {"300 K": [-365, -178, -52, null], "600 K": [-458, -265, -110, null], "900 K": [-529, -334, -171, null]}, "seebeck_coefficient_with_scattering_by_density_of_states_microvolt_per_K": {"300 K": [-315, -137, -28, null], "600 K": [-404, -212, -52, null], "900 K": [-454, -258, -82, null]}, "conductivity_over_relaxation_time_1e18_per_ohm_m_s": {"300 K": [0.075, 0.74, 6.8, null], "600 K": [0.071, 0.71, 6.6, null], "900 K": [0.067, 0.67, 6.2, null]}, "fermi_level_above_the_conduction_band_bottom_eV": {"300 K": [-0.04, 0.03, 0.2, null], "600 K": [-0.14, -0.02, 0.18, null], "900 K": [-0.27, -0.09, 0.15, null]}, "conductivity_mass_in_electron_masses": {"300 K": [0.38, 0.38, 0.42, null], "600 K": [0.39, 0.4, 0.43, null], "900 K": [0.42, 0.42, 0.45, null]}, "seebeck_mass_in_electron_masses": {"300 K": [0.37, 0.37, 0.38, null], "600 K": [0.38, 0.38, 0.44, null], "900 K": [0.44, 0.45, 0.53, null]}, "highest_power_factor_over_relaxation_time_1e10_W_per_m_K2_s": {"300 K": 6.2, "600 K": 21, "900 K": 40}, "doping_at_that_power_factor_per_cm3": {"300 K": 6e+20, "600 K": 8e+20, "900 K": 1e+21}, "seebeck_coefficient_at_that_power_factor_microvolt_per_K": {"300 K": -43, "600 K": -71, "900 K": -95}, "with_a_coefficient_of_at_least_100_microvolt_per_K": {"highest_power_factor_over_relaxation_time_1e10_W_per_m_K2_s": {"300 K": 2.5, "600 K": 8.6, "900 K": 39}, "doping_at_that_power_factor_per_cm3": {"300 K": 2e+19, "600 K": 1e+20, "900 K": 8e+20}, "seebeck_coefficient_at_that_power_factor_microvolt_per_K": {"300 K": -131, "600 K": -101, "900 K": -100}}, "gap_of_these_bands_eV": 4.88}, "ground_state": {"method": "r²SCAN", "program": "dft", "energy_above_hull_meV_per_atom": 19, "magnetic_order": "none"}, "notes_on_the_results": {"notes": ["The bands have a gap of 4.88 eV, against a gap of 4.88 eV without spin–orbit coupling.", "Within 0.3 eV of their bottom, the conduction bands have minima at Γ (one valley).", "A null Seebeck coefficient at one doping is where the Fermi level would lie over 0.5 eV beyond the gap, which wasn't calculated.", "The highest power factor is sought among the dopings of 10¹⁷ to 10²¹ per cm³ that give the coefficient the carriers' own sign, and leave the Fermi level within 0.5 eV of the gap. At 900 K it is still rising at one of those limits. At 300, 600 and 900 K its coefficient is under 100 μV/K in size, so the carriers' own conduction of heat would leave a poor thermoelectric."]}, "run_times": {"this_property": ["r²SCAN+SOC single point with band energies, 2 runs (10 atoms, 4×4×4 k-mesh): 19 s (bands at 10 k-points) and 21 s (bands at 20 k-points) on 4 vCPUs (AMD EPYC).", "r²SCAN+SOC single point with band energies (10 atoms, 4×4×4 k-mesh, bands at 63 k-points): 17 s on 16 vCPUs (AMD EPYC).", "BoltzTraP2, band interpolation and Boltzmann transport (10 atoms, 30 bands, 69 irreducible k-points): 17 s on 4 vCPUs (AMD EPYC).", "BoltzTraP2, band interpolation and search for valleys (10 atoms, 30 bands, 69 irreducible k-points): 5 s on 4 vCPUs (AMD EPYC).", "Together these used 8.7 vCPU-minutes."]}}